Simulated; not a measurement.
{"formula": "CaRu4As12", "space_group": "Im-3", "property": "orbital make-up of the electronic states", "method": {"name": "r²SCAN, with Löwdin's projections of the states", "program": "our DFT code", "known_error": "In our tests on 61 crystals, our DFT code and VASP agreed within 0.05 eV on a centre and 1 point on a share nine times in ten, but another choice of orbitals often changes a share by 10 to 60% of itself, and typically moves a centre by 0.1 eV, or by 0.3 for an early metal's d and 0.7 for a metal's p."}, "notes": ["Our DFT code projects the states on free atoms' orbitals, made orthogonal by Löwdin's method, and our own script averages over energy, so counts and shares are approximate.", "A shell's centre is the mean energy of the middle 80% of its filled states, over all its element's atoms, and its marks are the means around their 10% and 90% points. Its count includes its share of the bonds, so a formally empty shell has one too.", "Energies are from the Fermi level, and states are counted down to −12 eV, or −17 for As 4s and As 4p. A shell may have gaps between its marks, so its centre is a mean and needn't be a level. Weight in a distant band can pull a mark far out, and the centre too.", "Densities of states are of both spins, and are converged to about 5%, except beside narrow peaks and in dips. Those at the Fermi level are averaged over about 0.1 eV, so beside a steep edge they take in its tail.", "The rest of the states lies in shells that aren't named, such as most elements' outer s, or in no orbital, as between the atoms. Most metals' empty p shells aren't projected on, so their neighbours' counts and shares take in part of that weight.", "The empty d shell of Ca is projected on for the shares, and not for the counts.", "The d shell of Ca is wide enough to take in part of the neighbours' states, so its weight at the Fermi level can be too high."], "values": {"filled_shells": {"Ru 4d": {"electrons_per_atom": 7.5, "centre_eV": -1.9, "lower_mark_eV": -4.9, "upper_mark_eV": -0.3}, "As 4s": {"electrons_per_atom": 1.7, "centre_eV": -10.65, "lower_mark_eV": -13.2, "upper_mark_eV": -5.8}, "As 4p": {"electrons_per_atom": 3.3, "centre_eV": -3.12, "lower_mark_eV": -7.3, "upper_mark_eV": -0.6}}, "states_at_the_fermi_level_per_eV_per_atom": 0.32, "mean_states_per_eV_per_atom_in_ranges_from_the_fermi_level": {"−1.5 to 0 eV": 1.03, "−0.3 to 0 eV": 1.1, "0 to 0.3 eV": 0.28, "0 to 1.5 eV": 0.079}, "shares_at_the_fermi_level_percent": {"Ru 4d": 48, "As 4p": 47, "Ca 3d": 2, "As 4s": 1, "the rest": 3}, "states_at_the_fermi_level_per_eV_per_atom_of_its_element": {"Ca 3d": 0.096, "Ru 4d": 0.64, "As 4s": 0.003, "As 4p": 0.21}}, "structure": {"cell": {"a": 8.532}, "sites": [["Ca", "2a", 0, 0, 0], ["Ru", "8c", 0.25, 0.25, 0.25], ["As", "24g", 0, 0.1492, 0.351]], "relaxed_in": "r²SCAN", "starting_structure": "a calculated one from the Alexandria database"}, "ground_state": {"method": "r²SCAN", "program": "our DFT code", "energy_above_hull_meV_per_atom": 23, "magnetic_order": "none"}, "notes_on_the_results": {"notes": ["Within 1.5 eV of the Fermi level the density of states, per eV and atom and averaged over about 0.1 eV, is highest (1.30) at −0.90 eV. It stays above half of that from −2.28 to −0.03 eV, which reaches beyond those 1.5 eV. Within 1.5 eV of the Fermi level it is lowest (0.003) at +1.35 eV."]}, "run_times": {"this_property": ["Our DFT code, r²SCAN single point with density of states, 2 runs (17 atoms, 6×6×6 k-mesh, 11×11×11 k-mesh for the density of states): 23 to 29 s each on 16 vCPUs.", "Of these, the runs added for the analysis of the shells (methods run: r²SCAN) used 7.7 vCPU-minutes.", "Of these, the runs added for the analysis of the Fermi level (methods run: r²SCAN) used 6.1 vCPU-minutes.", "A calculation may also rest on runs that weren't added for it."]}}